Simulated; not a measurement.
{"material": "HfS₃ on GaS", "family": "stacked monolayers of unlike semiconductors", "design": {"first": "GaS", "second": "HfS3"}, "what": "The band offsets of one monolayer on another. The barrier for an electron is the second sheet's conduction edge less the first's, and for a hole the first's valence edge less the second's. Where a sheet's two faces are of different elements, the one named last faces the other sheet. A polar sheet's free structure may be given either way up. No sheet's stability was tested. Structures are Cartesian, in Å.", "method": "Each free sheet is relaxed in r²SCAN+rVV10 within its structure type, after a rough relaxation in PBEsol. Its band edges against the vacuum are HSE06's, with r²SCAN's shift by spin–orbit coupling. A slightly strained common cell, relaxed in r²SCAN+rVV10, adds the dipole that joining makes. It stands for a twisted or incommensurate stack, on which the spacing and binding depend. The sheets' mixing of states and screening of each other are left out, as are excitons, and an alloy is one ordered cell. All is in VASP, without spin polarisation.", "check_against_measurements": {"summary": "No barrier for electrons was scored against a measurement in this family. Five between dichalcogenides of Mo, W or Pt were missed by 0.07 eV on average (Baranowski 2017, Li 2021, Catanzaro 2023, Zhao 2024, Zhang 2025). The one that was found for another sheet, from MoS₂ into BN, is converted from two measurements for holes that disagree (Xing 2020, Huberich 2026), and the calculation is 1.3 eV under their mean. The barrier for holes failed its check, mostly through doubtful measurements that it missed by up to 2.8 eV, as from WSe₂ into SnS₂ (Zribi 2019). It was 0.4 to 0.5 eV too small into BN from three dichalcogenides (Ulstrup 2019, Sushko 2020, Magorrian 2022), and 0.4 too large from MoSe₂ into PbI₂ (Xiao 2020). From WS₂ into GaS it is 0.97 eV, against 0.58 for stoichiometric GaS and 0.92 for a sulphur-poor film (Lu 2021). The least change below is a guess from those misses. No binding energy was checked.", "properties": {"barrier for electrons": {"bar": "unchecked", "least_change_taken_as_resolved": "0.6 eV"}}, "failed": {"barrier for holes": "an error in a change of 1.12 eV, against a bar of 0.35 and 1.07 for predicting no change, mostly through three doubtful measurements among nine"}}, "caution": "Some of these results are doubtful; see the notes after them.", "first": {"name": "GaS", "formula": "GaS", "structure_type": "like GaSe, with pairs of bonded cations", "edges_against_the_facing_vacuum_eV": {"r2SCAN": {"valence": -6.477, "conduction": -3.628}, "HSE06": {"valence": -6.811, "conduction": -3.51}, "HSE06_with_spin_orbit_shift": {"valence": -6.807, "conduction": -3.509}}, "edges_in_this_cell's_zone": ["0.34 Å⁻¹ from Γ", "M"], "gap_eV": 3.297, "least_direct_gap_eV": 3.82, "vacuum_rise_from_far_to_facing_side_eV": 0.0, "before_relaxing": {"symbols": ["S", "Ga", "Ga", "S"], "cell": [[3.4958, 0.0, 0.0], [-1.7479, 3.027452, 0.0], [0.0, 0.0, 18.517846]], "positions": [[0.0, 2.018301, 7.0], [0.0, 0.0, 8.038923], [0.0, 0.0, 10.478923], [0.0, 2.018301, 11.517846]]}, "relaxed": {"symbols": ["S", "Ga", "Ga", "S"], "cell": [[3.574396, 0.0, 0.0], [-1.787198, 3.095518, 0.0], [0.0, 0.0, 18.595889]], "positions": [[-0.0, 2.063679, 7.0], [-0.0, 0.0, 8.078039], [-0.0, 0.0, 10.51785], [-0.0, 2.063679, 11.595889]]}}, "second": {"name": "HfS3", "formula": "HfS3", "structure_type": "chains of trigonal prisms, like ZrSe₃", "edges_against_the_facing_vacuum_eV": {"r2SCAN": {"valence": -6.212, "conduction": -4.74}, "HSE06": {"valence": -6.55, "conduction": -4.603}, "HSE06_with_spin_orbit_shift": {"valence": -6.542, "conduction": -4.604}}, "edges_in_this_cell's_zone": ["0.25 Å⁻¹ from Γ", "Γ"], "gap_eV": 1.937, "least_direct_gap_eV": 1.941, "vacuum_rise_from_far_to_facing_side_eV": 0.0, "before_relaxing": {"symbols": ["Hf", "Hf", "S", "S", "S", "S", "S", "S"], "cell": [[3.627681, 0.0, 0.0], [0.0, 5.182528, 0.0], [0.0, 0.0, 19.890601]], "positions": [[2.720761, 0.718521, 11.319666], [0.90692, 3.279243, 8.570935], [0.90692, 4.841576, 12.849191], [0.90692, 0.702165, 9.474437], [2.720761, 3.295599, 10.416165], [0.90692, 1.742153, 12.890601], [2.720761, 2.255611, 7.0], [2.720761, 4.338716, 7.041411]]}, "relaxed": {"symbols": ["Hf", "Hf", "S", "S", "S", "S", "S", "S"], "cell": [[3.589597, 0.0, 0.0], [0.0, 5.108571, 0.0], [0.0, 0.0, 19.871308]], "positions": [[2.692198, 0.693097, 11.312253], [0.897399, 3.247617, 8.559054], [0.897399, 4.76112, 12.862485], [0.897399, 0.693672, 9.459936], [2.692198, 3.247043, 10.411372], [0.897399, 1.72512, 12.871308], [2.692198, 2.215595, 7.0], [2.692198, 4.288166, 7.008822]]}}, "alignment": "type I, with both carriers lowest in HfS₃", "barriers_from_first_into_second_eV": {"electron": -1.104, "hole": -0.256}, "stack": {"principal_strains": [[0.0044, -0.0071], [0.0073, -0.0044]], "spacing_A": 3.428, "rigid_binding_meV_per_A2": 14.96, "rise_of_second_sheet_by_the_dipole_eV": -0.009, "before_relaxing": {"symbols": ["S", "Ga", "Ga", "S", "S", "Ga", "Ga", "S", "S", "Ga", "Ga", "S", "S", "Ga", "Ga", "S", "S", "Ga", "Ga", "S", "S", "Ga", "Ga", "S", "S", "Ga", "Ga", "S", "S", "Ga", "Ga", "S", "S", "Ga", "Ga", "S", "S", "Ga", "Ga", "S", "Hf", "Hf", "S", "S", "S", "S", "S", "S", "Hf", "Hf", "S", "S", "S", "S", "S", "S", "Hf", "Hf", "S", "S", "S", "S", "S", "S", "Hf", "Hf", "S", "S", "S", "S", "S", "S", "Hf", "Hf", "S", "S", "S", "S", "S", "S", "Hf", "Hf", "S", "S", "S", "S", "S", "S"], "cell": [[6.21738, 0.0, 0.0], [-0.052609, 17.747612, 0.0], [0.0, 0.0, 27.869197]], "positions": [[4.102833, 14.198089, 7.0], [3.061342, 15.972851, 8.078039], [3.061342, 15.972851, 10.51785], [4.102833, 14.198089, 11.595889], [0.999404, 12.423328, 7.0], [-0.042087, 14.19809, 8.078039], [-0.042087, 14.19809, 10.51785], [0.999404, 12.423328, 11.595889], [4.113355, 10.648567, 7.0], [3.071864, 12.423328, 8.078039], [3.071864, 12.423328, 10.51785], [4.113355, 10.648567, 11.595889], [1.009926, 8.873806, 7.0], [-0.031565, 10.648567, 8.078039], [-0.031565, 10.648567, 10.51785], [1.009926, 8.873806, 11.595889], [4.123877, 7.099045, 7.0], [3.082386, 8.873806, 8.078039], [3.082386, 8.873806, 10.51785], [4.123877, 7.099045, 11.595889], [1.020448, 5.324283, 7.0], [-0.021043, 7.099045, 8.078039], [-0.021043, 7.099045, 10.51785], [1.020448, 5.324283, 11.595889], [4.134398, 3.549522, 7.0], [3.092907, 5.324284, 8.078039], [3.092907, 5.324284, 10.51785], [4.134398, 3.549522, 11.595889], [1.030969, 1.774761, 7.0], [-0.010522, 3.549522, 8.078039], [-0.010522, 3.549522, 10.51785], [1.030969, 1.774761, 11.595889], [4.14492, -0.0, 7.0], [3.103429, 1.774761, 8.078039], [3.103429, 1.774761, 10.51785], [4.14492, -0.0, 11.595889], [0.988882, 15.972851, 7.0], [0.0, 0.0, 8.078039], [0.0, 0.0, 10.51785], [0.988882, 15.972851, 11.595889], [3.426855, 12.339912, 16.556944], [0.318356, 12.339777, 19.310143], [1.548958, 11.463437, 15.006712], [4.459169, 13.818547, 18.409261], [5.503423, 10.861141, 17.457825], [5.297821, 13.221324, 14.997889], [4.664771, 11.458364, 20.869197], [6.349942, 10.258316, 20.860375], [1.363163, 9.381977, 16.556944], [4.472044, 9.381841, 19.310143], [5.702647, 8.505501, 15.006712], [2.395477, 10.860612, 18.409261], [3.439731, 7.903206, 17.457825], [3.234129, 10.263389, 14.997889], [2.601079, 8.500429, 20.869197], [4.28625, 7.300381, 20.860375], [5.516851, 6.424041, 16.556944], [2.408352, 6.423906, 19.310143], [3.638955, 5.547566, 15.006712], [0.331785, 7.902676, 18.409261], [1.376039, 4.94527, 17.457825], [1.170437, 7.305453, 14.997889], [0.537387, 5.542493, 20.869197], [2.222558, 4.342445, 20.860375], [3.453159, 3.466106, 16.556944], [0.34466, 3.465971, 19.310143], [1.575263, 2.589631, 15.006712], [4.485473, 4.944741, 18.409261], [5.529727, 1.987335, 17.457825], [5.324125, 4.347518, 14.997889], [4.691075, 2.584558, 20.869197], [6.376246, 1.38451, 20.860375], [1.389468, 0.508171, 16.556944], [4.498349, 0.508035, 19.310143], [5.676342, 17.379308, 15.006712], [2.421781, 1.986806, 18.409261], [3.413427, 16.777012, 17.457825], [3.260433, 1.389583, 14.997889], [2.574775, 17.374235, 20.869197], [4.259945, 16.174187, 20.860375], [5.490547, 15.297847, 16.556944], [2.382048, 15.297712, 19.310143], [3.61265, 14.421372, 15.006712], [0.305481, 16.776483, 18.409261], [1.349735, 13.819076, 17.457825], [1.144133, 16.179259, 14.997889], [0.511083, 14.416299, 20.869197], [2.196254, 13.216251, 20.860375]]}, "relaxed": {"symbols": ["S", "Ga", "Ga", "S", "S", "Ga", "Ga", "S", "S", "Ga", "Ga", "S", "S", "Ga", "Ga", "S", "S", "Ga", "Ga", "S", "S", "Ga", "Ga", "S", "S", "Ga", "Ga", "S", "S", "Ga", "Ga", "S", "S", "Ga", "Ga", "S", "S", "Ga", "Ga", "S", "Hf", "Hf", "S", "S", "S", "S", "S", "S", "Hf", "Hf", "S", "S", "S", "S", "S", "S", "Hf", "Hf", "S", "S", "S", "S", "S", "S", "Hf", "Hf", "S", "S", "S", "S", "S", "S", "Hf", "Hf", "S", "S", "S", "S", "S", "S", "Hf", "Hf", "S", "S", "S", "S", "S", "S"], "cell": [[6.21738, 0.0, 0.0], [-0.052609, 17.747612, 0.0], [0.0, 0.0, 27.895624]], "positions": [[4.106825, 14.19868, 7.003556], [3.057896, 15.974267, 8.082361], [3.059021, 15.975657, 10.519613], [4.109691, 14.199021, 11.589179], [1.004053, 12.423207, 7.00326], [-0.042914, 14.199115, 8.080772], [-0.042027, 14.196324, 10.514536], [1.005201, 12.430386, 11.599311], [4.11776, 10.645649, 7.002494], [3.070732, 12.419515, 8.082181], [3.070225, 12.418287, 10.519457], [4.122005, 10.651266, 11.601227], [1.015221, 8.873774, 7.001079], [-0.034207, 10.645637, 8.083449], [-0.031911, 10.647363, 10.523527], [1.018703, 8.880033, 11.612629], [4.128169, 7.102687, 7.004627], [3.076762, 8.873545, 8.085753], [3.078732, 8.873564, 10.525712], [4.128722, 7.104822, 11.614259], [1.025111, 5.325026, 7.006751], [-0.023785, 7.101155, 8.085902], [-0.022997, 7.100618, 10.530504], [1.025677, 5.323365, 11.61395], [4.139017, 3.55025, 7.005596], [3.092713, 5.325255, 8.086182], [3.091391, 5.326608, 10.530344], [4.134773, 3.546491, 11.608759], [1.034651, 1.77308, 7.002413], [6.205809, 3.544518, 8.086046], [6.205259, 3.545585, 10.530918], [1.031473, 1.765028, 11.605876], [4.149306, 0.00163, 7.0], [3.099441, 1.770801, 8.084107], [3.098123, 1.769149, 10.524982], [4.147433, -0.002619, 11.606045], [0.992736, 15.97696, 7.001989], [-0.006697, -0.001049, 8.083331], [-0.010506, -0.001298, 10.518566], [0.989527, 15.973516, 11.58901], [3.427246, 12.337467, 16.583352], [0.318364, 12.339329, 19.339458], [1.544381, 11.455775, 15.039741], [4.459858, 13.818543, 18.432147], [5.502186, 10.860213, 17.489511], [5.298031, 13.22554, 15.012159], [4.659266, 11.457728, 20.891601], [0.133253, 10.261223, 20.888044], [1.359551, 9.380142, 16.583636], [4.470755, 9.381157, 19.339271], [5.699179, 8.501857, 15.025911], [2.393677, 10.860025, 18.433688], [3.43808, 7.902162, 17.488924], [3.234146, 10.256828, 15.038822], [2.596428, 8.498336, 20.89549], [4.290774, 7.304867, 20.889477], [5.515719, 6.424934, 16.577662], [2.408546, 6.423982, 19.340104], [3.633806, 5.538303, 15.02822], [0.330122, 7.90182, 18.430905], [1.376771, 4.94707, 17.489572], [1.176864, 7.309421, 15.021746], [0.530829, 5.541224, 20.891658], [2.22382, 4.346119, 20.889326], [3.455619, 3.466206, 16.581985], [0.344964, 3.465877, 19.338334], [1.571642, 2.59871, 15.047697], [4.485067, 4.946741, 18.429971], [5.528293, 1.985918, 17.489153], [5.332439, 4.352672, 15.026439], [4.685765, 2.584491, 20.891505], [0.159836, 1.388146, 20.888303], [1.387298, 0.512243, 16.583639], [4.497618, 0.507542, 19.340369], [5.679647, 17.373129, 15.018294], [2.421849, 1.984634, 18.432755], [3.412765, 16.778136, 17.48966], [3.257702, 1.394723, 15.016056], [2.570036, 17.371735, 20.895624], [4.264281, 16.178358, 20.889358], [5.489686, 15.298673, 16.583827], [2.382193, 15.298002, 19.339833], [3.60572, 14.419667, 15.049805], [0.302906, 16.778547, 18.432679], [1.349762, 13.819097, 17.490061], [1.157573, 16.181289, 15.058368], [0.504735, 14.415376, 20.891574], [2.197644, 13.220177, 20.889334]]}}, "notes_on_the_results": {"warnings": ["One barrier is too near zero for this method to settle the type of alignment."]}, "run_times": ["r²SCAN+rVV10 relaxation of a free sheet in VASP, on 9×9 k-points (4 atoms): 364 s on 16 vCPUs (AMD EPYC).", "r²SCAN and HSE06 bands of a free sheet in VASP, on 18×18 k-points (4 atoms): 616 s on 16 vCPUs (AMD EPYC).", "r²SCAN bands of a free sheet with spin–orbit coupling in VASP, on 36×36 k-points (4 atoms): 1,015 s on 16 vCPUs (AMD EPYC).", "r²SCAN+rVV10 relaxation of a free sheet in VASP, on 9×6 k-points (8 atoms): 1,474 s on 16 vCPUs (AMD EPYC).", "r²SCAN and HSE06 bands of a free sheet in VASP, on 14×10 k-points (8 atoms): 429 s on 60 vCPUs (Intel Xeon).", "r²SCAN bands of a free sheet with spin–orbit coupling in VASP, on 14×10 k-points (8 atoms): 334 s on 60 vCPUs (AMD EPYC).", "r²SCAN+rVV10 search for the stack's spacing in VASP, on 4×2 k-points (88 atoms): 2,274 s on 60 vCPUs (AMD EPYC).", "r²SCAN+rVV10 relaxation of the stack in VASP, on 4×2 k-points (88 atoms): 2,316 s on 60 vCPUs (AMD EPYC).", "r²SCAN+rVV10 energy and dipole of the stack in VASP, on 4×2 k-points (88 atoms): 2,563 s on 60 vCPUs (AMD EPYC).", "r²SCAN+rVV10 energy and dipole of the stack's lower sheet in VASP, on 4×2 k-points (40 atoms): 517 s on 60 vCPUs (Intel Xeon).", "r²SCAN+rVV10 energy and dipole of the stack's upper sheet in VASP, on 4×2 k-points (48 atoms): 988 s on 60 vCPUs (Intel Xeon)."]}